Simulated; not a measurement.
{"formula": "Ba2HfZrS6", "space_group": "Fm-3m", "property": "infrared spectrum", "method": {"name": "r²SCAN+rVV10, from the harmonic vibrations at Γ and the Born charges, with the response to a field in r²SCAN", "program": "dft", "known_error": "In our tests of r²SCAN on 200 measured infrared and Raman lines of 41 crystals, half of the frequencies were within 1.6% and nine in ten within 7%, soft ones worst, but no intensity was compared with a measurement."}, "notes": ["By symmetry, the optical modes are A1g + Eg + 2T2g, seen in Raman spectra alone; 4T1u, seen in infrared spectra alone; and T1g + T2u, seen in neither.", "Only a few kinds of bond are examined in naming a mode's motion, so it may also stretch others.", "The lines are at their harmonic, transverse frequencies, and a negative one is imaginary. Stability away from Γ wasn't calculated. Intensities are areas, averaged over directions and for a mole of the formula as it's written. A relative one has the largest as 100, and is null where symmetry forbids the line. Only the main shares of the kinetic energy are given.", "The values leave out spin–orbit coupling."], "caution": "Some of these results are doubtful; see the notes after them.", "structure": {"cell": {"a": 9.99}, "sites": [["Ba", "8c", 0.25, 0.25, 0.25], ["Hf", "4a", 0, 0, 0], ["Zr", "4b", 0.5, 0.5, 0.5], ["S", "24e", 0.249, 0, 0]], "relaxed_in": "r²SCAN+rVV10", "starting_structure": "a calculated one from the Alexandria database"}, "values": {"infrared_active_lines": 4, "strongest_line_cm-1": null, "as_calculated_for_the_unstable_structure": {"strongest_line_cm-1": 341, "its_intensity_km_per_mol": 5858, "total_intensity_km_per_mol": 12410, "highest_polar_longitudinal_frequency_cm-1": 429, "lines": [{"frequency_cm-1": -98, "symmetry": "T1g", "relative_intensity": null, "raman_active": false, "kinetic_energy": "S 100%"}, {"frequency_cm-1": 51, "symmetry": "T1u", "relative_intensity": 35, "raman_active": false, "kinetic_energy": "Ba 57%, S 36%"}, {"frequency_cm-1": 51, "symmetry": "T2g", "relative_intensity": null, "raman_active": true, "kinetic_energy": "Ba 100%"}, {"frequency_cm-1": 61, "symmetry": "T1u", "relative_intensity": 75, "raman_active": false, "kinetic_energy": "S 42%, Hf 35%, Zr 17%"}, {"frequency_cm-1": 81, "symmetry": "T2u", "relative_intensity": null, "raman_active": false, "kinetic_energy": "S 100%"}, {"frequency_cm-1": 196, "symmetry": "T2g", "relative_intensity": null, "raman_active": true, "kinetic_energy": "S 100%"}, {"frequency_cm-1": 202, "symmetry": "T1u", "relative_intensity": 2, "raman_active": false, "kinetic_energy": "Zr 64%, Hf 35%"}, {"frequency_cm-1": 305, "symmetry": "Eg", "relative_intensity": null, "raman_active": true, "kinetic_energy": "S 100%", "motion": "stretches Hf–S and Zr–S"}, {"frequency_cm-1": 341, "symmetry": "T1u", "relative_intensity": 100, "raman_active": false, "kinetic_energy": "S 95%", "motion": "stretches Zr–S and Hf–S"}, {"frequency_cm-1": 471, "symmetry": "A1g", "relative_intensity": null, "raman_active": true, "kinetic_energy": "S 100%", "motion": "stretches Hf–S and Zr–S"}]}}, "ground_state": {"method": "r²SCAN+rVV10", "program": "dft", "energy_above_hull_meV_per_atom": 32, "magnetic_order": "none"}, "notes_on_the_results": {"notes": ["No line or strength counts as a value, since the structure is unstable.", "The Born charges, as means over directions and each element's atoms, are 2.89 for Ba, 7.75 for Hf, 7.91 for Zr and −3.57 for S. A line's dipole needn't follow from the mean Born charges, since their principal values run from −6.32 to −2.20 for S. A flat surface's strongest phonon polariton, at which the permittivity is −1, lies at 419 cm⁻¹.", "An imaginary frequency means that in r²SCAN+rVV10 the crystal would distort along that vibration. Moving the atoms along the vibration at 98i cm⁻¹ would lower the space group to I4/m, R-3 or C2/m, or further, depending on how its components are combined.", "The remaining notes are on the crystal's structure and ground state.", "At its size, the gap in r²SCAN+rVV10 is typically 20 to 40% too narrow, by our tests, and can be under half the real one."]}, "run_times": {"this_property": ["r²SCAN+rVV10 finite-difference Γ-point phonons with their ground state (10 atoms, 5×5×5 k-mesh): 39 s on 16 vCPUs (Intel Xeon).", "r²SCAN DFPT permittivity and Born charges with their ground state (10 atoms, 5×5×5 k-mesh, further k-points of its own for the field's response): 19 s on 16 vCPUs (AMD EPYC).", "Together these used 15 vCPU-minutes."]}}